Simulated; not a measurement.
{"formula": "Pd4Pt3Zn2", "space_group": "C2/m", "property": "relaxed structure and formation energy", "method": {"name": "r²SCAN", "program": "dft", "known_error": "On alloys and other crystals with few anions or none in our tests, it missed measured formation enthalpies by 0.05 eV per atom and volumes by 1.5% on average. Its competing phases and elements may have used any of our builds. Put on one zero, their energies agreed within 0.13 meV per atom in nine of ten, but about one magnetic run in fifty ended in another state."}, "notes": ["A learned potential took the relaxation's first steps, and DFT finished it. No distortion of lower symmetry was looked for, except any that an order of spins or orbitals brings, so the crystal may be unstable against one.", "The values with spin–orbit coupling rest on a further run, with no atom moved. All the others leave it out.", "The hull is built from a list of measured and predicted phases of these elements, in the same method. Most of those were relaxed by a learned potential and then loosely by DFT, which in a few left the potential's cell as it was.", "In our tests the cohesive energies of 22 transition metals missed by 0.4 eV per atom on average, and a compound carries its elements' errors in proportion.", "The states at the Fermi level are averaged over about 0.1 eV.", "A label such as Pd1 counts that element's sites, in the structure's order.", "The formation energy is relative to fcc Pd (ferromagnetic in r²SCAN, unlike the real metal; the moments lower that metal by about 10 meV per Pd atom), fcc Pt and hcp Zn.", "Our list of phases has no other structure of this formula, so none was compared."], "structure": {"cell": {"a": 11.808, "b": 3.935, "c": 6.003, "beta": 108.97}, "sites": [["Pd", "4i", 0.2233, 0, 0.3232], ["Pd", "4i", 0.445, 0, 0.6684], ["Pt", "2a", 0, 0, 0], ["Pt", "4i", 0.1165, 0, 0.6814], ["Zn", "4i", 0.338, 0, 0.9967]], "relaxed_in": "r²SCAN", "before_relaxation": {"source": "a calculated one from the Alexandria database", "space_group": "C2/m", "cell": {"a": 11.898, "b": 3.983, "c": 6.055, "beta": 108.96}, "sites": [["Pd", "4i", 0.2235, 0, 0.3235], ["Pd", "4i", 0.4453, 0, 0.6687], ["Pt", "2a", 0, 0, 0], ["Pt", "4i", 0.1157, 0, 0.6793], ["Zn", "4i", 0.3378, 0, 0.997]]}}, "values": {"formation_energy_eV_per_atom": -0.32, "energy_above_hull_meV_per_atom": 23, "cohesive_energy_eV_per_atom": 4.36, "band_gap_eV": 0.0, "states_at_fermi_level_per_eV_per_atom": 0.86, "unenhanced_sommerfeld_coefficient_mJ_per_K2_per_mol_of_atoms": 2.03, "density_g_per_cm3": 14.37, "volume_Å3_per_atom": 14.65, "magnetic_order": "none", "formation_energy_with_spin_orbit_eV_per_atom": -0.311, "band_gap_with_spin_orbit_eV": 0.0, "states_at_fermi_level_with_spin_orbit_per_eV_per_atom": 0.84, "dimensions_of_bonding": 3, "is_polar": false, "nearest_neighbours_Å": {"Pd–Zn": 2.66, "Pt–Zn": 2.68, "Pt–Pt": 2.7}, "neighbours": {"Pd1": "3 Zn (2 at 2.68 and 1 at 2.72 Å), 4 Pt (1 at 2.72, 2 at 2.74 and 1 at 2.82 Å) and 5 Pd (1 at 2.76 and 4 at 2.81 Å) [cuboctahedron]", "Pd2": "2 Zn at 2.66 and 2.69 Å, 6 Pt (2 at 2.72, 2 at 2.80 and 2 at 2.81 Å) and 4 Pd (1 at 2.73, 1 at 2.76 and 2 at 2.81 Å) [cuboctahedron]", "Pt1": "2 Pt at 2.70 Å, 6 Pd at 2.72 Å and 4 Zn at 2.74 Å [cuboctahedron]", "Pt2": "3 Zn (1 at 2.68 and 2 at 2.69 Å), 2 Pt at 2.70 and 2.90 Å and 7 Pd at 2.74 to 2.82 Å [cuboctahedron]", "Zn": "5 Pd at 2.66 to 2.72 Å, 5 Pt (1 at 2.68, 2 at 2.69 and 2 at 2.74 Å) and 2 Zn at 2.87 Å [cuboctahedron]"}, "lowest_mixture_of_other_formulas": [{"formula": "Pd2Pt3Zn", "space_group": "Fddd", "share_of_atoms": 0.667, "formation_energy_eV_per_atom": -0.274, "structure_is_by_analogy": true}, {"formula": "Pd2Zn", "space_group": "Pnma", "share_of_atoms": 0.333, "formation_energy_eV_per_atom": -0.48, "structure_is_from": "the Materials Project"}], "energy_above_that_mixture_meV_per_atom": 23}, "notes_on_the_results": {"notes": ["No lower state came from starting with parallel or opposed spins."]}, "run_times": {"relaxation_and_ground_state": ["The learned potential PET-MAD, first guess at the structure, which DFT may not use (9 atoms): 16 s on 4 vCPUs (AMD EPYC).", "r²SCAN single point, 18 runs (9 atoms): from 10 s (225 k-points, light settings) to 31 s (225 k-points, spin-polarised, light settings) on 4 vCPUs (AMD EPYC), summing to 5.9 min.", "r²SCAN single point, 4 runs: from 11 s (9 atoms, 720 k-points) to 30 s (18 atoms, 144 k-points, spin-polarised, light settings) on 16 vCPUs (AMD EPYC), summing to 78 s.", "r²SCAN relaxation (9 atoms, 315 k-points, 5 steps): 11 s on 16 vCPUs (AMD EPYC).", "r²SCAN single point with band energies (9 atoms, 360 k-points, bands at 465 k-points): 22 s on 16 vCPUs (AMD EPYC).", "r²SCAN single point with density of states (9 atoms, 240 k-points, 1,920-point k-mesh for the density of states): 12 s on 16 vCPUs (AMD EPYC).", "r²SCAN+SOC single point with density of states (9 atoms, 240 k-points, 1,920-point k-mesh for the density of states): 61 s on 16 vCPUs (AMD EPYC).", "Together these used 74 vCPU-minutes."]}}